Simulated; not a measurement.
{"formula": "TiPdCu2", "space_group": "Pmmn", "property": "relaxed structure and formation energy", "method": {"name": "r²SCAN", "program": "dft", "known_error": "On alloys and other crystals with few anions or none in our tests, it missed measured formation enthalpies by 0.05 eV per atom and volumes by 1.5% on average. Its competing phases and elements may have used any of our builds. Put on one zero, their energies agreed within 0.13 meV per atom in nine of ten, but about one magnetic run in fifty ended in another state."}, "notes": ["A learned potential took the relaxation's first steps, and DFT finished it. No distortion of lower symmetry was looked for, except any that an order of spins or orbitals brings, so the crystal may be unstable against one.", "The hull is built from a list of measured and predicted phases of these elements, in the same method. Most of those were relaxed by a learned potential and then loosely by DFT, which in a few left the potential's cell as it was.", "In our tests the cohesive energies of 22 transition metals missed by 0.4 eV per atom on average, and a compound carries its elements' errors in proportion.", "The states at the Fermi level are averaged over about 0.1 eV.", "The formation energy is relative to ω-Ti (lower in r²SCAN than its usual form), fcc Pd (ferromagnetic in r²SCAN, unlike the real metal; the moments lower that metal by about 10 meV per Pd atom) and fcc Cu.", "Our list of phases has no other structure of this formula, so none was compared."], "values": {"formation_energy_eV_per_atom": -0.309, "energy_above_hull_meV_per_atom": 33, "cohesive_energy_eV_per_atom": 4.45, "band_gap_eV": 0.0, "states_at_fermi_level_per_eV_per_atom": 0.59, "unenhanced_sommerfeld_coefficient_mJ_per_K2_per_mol_of_atoms": 1.39, "density_g_per_cm3": 8.72, "volume_Å3_per_atom": 13.4, "magnetic_order": "none", "dimensions_of_bonding": 3, "is_polar": false, "nearest_neighbours_Å": {"Cu–Cu": 2.57, "Ti–Pd": 2.6}, "neighbours": {"Ti": "4 Pd (2 at 2.60 and 2 at 2.63 Å) and 8 Cu (2 at 2.67, 2 at 2.68 and 4 at 2.73 Å) [anticuboctahedron]", "Pd": "4 Ti (2 at 2.60 and 2 at 2.63 Å) and 8 Cu (2 at 2.63, 2 at 2.69 and 4 at 2.73 Å) [anticuboctahedron]", "Cu": "4 Cu (1 at 2.57, 2 at 2.60 and 1 at 2.63 Å), 4 Pd (1 at 2.63, 1 at 2.69 and 2 at 2.73 Å) and 4 Ti (1 at 2.67, 1 at 2.68 and 2 at 2.73 Å) [anticuboctahedron]"}, "shortest_distances_of_other_pairs_Å": {"Ti–Ti": 3.68, "Pd–Pd": 3.71}, "lowest_mixture_of_other_formulas": [{"formula": "TiPdCu", "space_group": "Pnma", "share_of_atoms": 0.75, "formation_energy_eV_per_atom": -0.456, "structure_is_by_analogy": true}, {"formula": "Cu", "share_of_atoms": 0.25}], "energy_above_that_mixture_meV_per_atom": 33}, "structure": {"origin_choice": 2, "cell": {"a": 4.426, "b": 5.201, "c": 4.658}, "sites": [["Ti", "2a", 0.25, 0.25, 0.1482], ["Pd", "2b", 0.25, 0.75, 0.1552], ["Cu", "4e", 0.25, 0.5028, 0.6467]], "relaxed_in": "r²SCAN", "before_relaxation": {"source": "a calculated one from the Alexandria database", "space_group": "Pmmn", "origin_choice": 2, "cell": {"a": 4.475, "b": 5.262, "c": 4.699}, "sites": [["Ti", "2a", 0.25, 0.25, 0.149], ["Pd", "2b", 0.25, 0.75, 0.1549], ["Cu", "4e", 0.25, 0.5024, 0.6486]]}}, "notes_on_the_results": {"notes": ["The relaxed crystal is itself among the listed phases, one from Alexandria.", "No lower state came from starting with parallel or opposed spins."]}, "run_times": {"relaxation_and_ground_state": ["The learned potential PET-MAD, first guess at the structure, which DFT may not use (8 atoms): 19 s on 4 vCPUs (AMD EPYC).", "r²SCAN single point, 14 runs: from 5 s (8 atoms, 300 k-points, light settings) to 42 s (16 atoms, 150 k-points, spin-polarised, light settings) on 4 vCPUs, summing to 4.0 min.", "r²SCAN relaxation, 2 runs (8 atoms): 18 s (360 k-points, 6 steps) and 48 s (784 k-points, 4 steps) on 4 vCPUs (Intel Xeon).", "r²SCAN single point with band energies (8 atoms, 420 k-points, bands at 325 k-points): 15 s on 4 vCPUs (AMD EPYC 9R45).", "Together these used 23 vCPU-minutes."]}}